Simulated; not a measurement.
{"material": "amorphous SiO₂/largely crystalline HfO₂ with an oxide layer of 75% Al and 25% La", "family": "dipole layers between amorphous silica and largely crystalline hafnia", "design": {"dopant": "Al", "codopant": "La", "share": 25}, "added_cations_1e14_per_cm2": {"Al": 5.44, "La": 1.81}, "method": "Learned potentials made this structure. NEP89 quenched the two films, and PET-MAD relaxed them, and then, with every mass set to 25 u, melted the middle of the stack at 5000 K, held it at 3200 K for 4.5 ps, cooled it to 1400 K in 9 ps and then to 100 K, and relaxed it. r²SCAN at 500 eV (PAW, Γ point, dipole correction) then relaxed it for up to 12 steps, towards 0.12 eV/Å. Atoms tagged 0 stayed where the potentials put them, and those tagged 2 moved as one body. The undoped stacks' and crystalline oxides' values were calculated beforehand in the DFT code, with the same PAW files. A threshold shift is the vacuum step of a blank, which is the same stack with a layer of HfO₂, less this stack's.", "check_against_measurements": "This method missed its check: for six elements, differences between mean shifts were 0.32 V off, where 0.25 was allowed and predicting no change gives 0.44. That supports a large change's direction, and not its size. The other quantities are unchecked. Measured with Al alone, in other stacks: +40 mV for each 10¹⁴/cm² (Suarez-Segovia et al., IEEE Electron Device Letters), and +0.12 V for 0.56 nm of its oxide (Zheng et al., IEEE Transactions on Electron Devices, 2022).", "limits": "There is no silicon channel, gate metal or fixed charge, and the layer was put at the interface by hand. The potentials have no explicit long-range electrostatics. PET-MAD's energies favour large dipoles more than r²SCAN's do, so it probably exaggerates differences between layers. The slab's free faces can set its gap. The melt's height is fixed by an assumed volume for each oxide, which the added thickness mostly repeats.", "note": "This is one small glass. Its step scatters from glass to glass by 0.6 to 1.2 V, depending on the layer, so only the mean of many is a prediction. A state's shares are as the DFT code divides it among the atoms, and another division would give other shares.", "zero_of_the_shifts": "The blank only adds HfO₂ to HfO₂, which should shift nothing, yet its vacuum step lies 0.26 ± 0.05 V from that of the stack with no layer, for an unknown cause. So the zero of these shifts is unsure by about that much, and those from the blank were mostly more negative than the measured ones. This layer's mean shift is negative from the blank and positive from the stack with no layer, so the calculation doesn't show which way it moves a threshold.", "threshold_shift_of_all_cells_V": {"mean": -0.22, "standard_error": 0.081, "cells": 126, "mean_from_the_stack_with_no_layer": 0.052}, "r2SCAN": {"vacuum_step_hafnia_less_silica_eV": -0.542, "slab_gap_eV": 4.034, "highest_filled_state_shares": {"O": 0.95, "Si": 0.0, "Hf": 0.05, "Al": 0.0, "La": 0.0}, "lowest_empty_state_shares": {"O": 0.47, "Si": 0.03, "Hf": 0.33, "Al": 0.03, "La": 0.13}, "threshold_shift_V": -1.154, "largest_force_left_eV_per_angstrom": 0.087, "dopants": {"Al": {"effective_coordination_number": 3.86, "oxygen_bond_angstrom": 1.773, "share_of_its_oxygens_on_Si": 0.56, "share_of_its_oxygens_on_Hf": 0.44}, "La": {"effective_coordination_number": 5.02, "oxygen_bond_angstrom": 2.408, "share_of_its_oxygens_on_Si": 0.55, "share_of_its_oxygens_on_Hf": 0.64}}, "Si_O_Si_bridges": 40, "oxygens_on_one_Si": 16, "O_O_bonds": 0}, "structure_from_the_learned_potentials": {"cell_angstrom": [10.5, 10.5, 29.0], "elements": "O O O O O Si Si O O O O O O O Si O O Si O O O Si Si Si Si O O Si O O O Si O Si O O O O O O O Si O O O Si O Si O O Si Si O O Si O Si O O Si Si O O O Si O Si O O Si O Si O O O O Hf Hf O Hf Hf O O O O O O O O Hf O O Hf Hf O Hf O Hf Hf O O O Hf O Hf Hf O Hf O Hf O O O O Hf O Hf Hf O Hf O Hf O Hf O O O O O O O O O O O O O O O Hf Hf Hf O O Al O O O Al La O O O O Al O La O Al Al Al O O O", "tags": "00010000110000011110000101110100111110010010011010111110110100111001111021121221221111122221212221111121122211212212122211121112221211222121211211111111111111111111", "positions_angstrom": [[8.595, 2.858, 5.341], [7.49, 2.323, 7.652], [4.572, 2.184, 7.936], [2.782, 2.323, 10.012], [8.938, 7.068, 8.593], [7.246, 3.088, 6.243], [4.482, 1.883, 6.347], [7.182, 4.684, 6.525], [1.905, 1.094, 14.208], [4.401, 8.145, 10.219], [0.291, 10.341, 8.006], [3.583, 8.041, 5.89], [9.866, 8.601, 6.3], [5.073, 6.066, 6.454], [10.054, 2.414, 5.944], [0.201, 7.456, 11.613], [10.101, 4.792, 11.766], [4.232, 1.742, 9.456], [4.302, 0.187, 9.815], [5.875, 2.416, 5.663], [7.478, 7.368, 6.491], [3.532, 6.531, 6.494], [8.811, 2.454, 8.574], [6.571, 10.281, 13.46], [6.568, 6.095, 7.028], [8.933, 3.721, 9.538], [2.045, 9.17, 10.44], [3.913, 3.613, 13.921], [2.935, 6.519, 8.014], [3.463, 4.856, 10.041], [10.207, 0.818, 5.606], [3.209, 9.513, 6.477], [8.055, 3.223, 11.977], [9.475, 7.161, 16.678], [10.126, 1.709, 12.668], [5.137, 4.614, 13.834], [8.953, 1.133, 9.481], [2.65, 5.409, 5.68], [6.499, 6.269, 8.649], [5.089, 2.741, 10.46], [4.184, 0.282, 6.102], [2.167, 3.931, 6.221], [1.141, 5.768, 9.918], [8.343, 9.506, 8.118], [10.048, 2.59, 7.554], [7.683, 6.764, 9.652], [7.461, 1.125, 13.326], [9.527, 10.202, 9.016], [7.902, 5.631, 10.771], [0.786, 3.398, 5.517], [3.644, 3.467, 10.853], [0.526, 0.618, 13.523], [9.915, 9.452, 10.359], [1.656, 5.665, 12.821], [0.792, 5.926, 11.522], [2.064, 4.099, 7.855], [3.458, 9.303, 9.647], [3.319, 3.437, 12.412], [1.741, 9.798, 5.882], [8.754, 4.292, 11.019], [8.673, 8.107, 7.324], [3.147, 9.31, 8.079], [0.774, 9.819, 12.604], [5.83, 7.272, 12.858], [0.672, 8.969, 11.246], [3.262, 2.797, 5.816], [2.335, 5.307, 8.926], [7.279, 7.929, 10.811], [5.706, 9.888, 12.191], [8.62, 2.239, 13.124], [5.334, 7.501, 17.887], [0.245, 10.005, 6.416], [3.961, 2.707, 23.592], [5.151, 2.732, 19.86], [6.835, 2.316, 16.292], [1.52, 2.706, 23.652], [0.992, 1.333, 19.248], [2.669, 4.455, 23.227], [9.169, 7.955, 21.638], [1.347, 6.275, 18.073], [0.081, 6.205, 22.128], [9.21, 9.71, 23.588], [4.775, 6.154, 20.059], [8.498, 3.694, 17.656], [10.432, 5.837, 16.563], [5.607, 4.652, 18.009], [1.468, 0.597, 17.288], [9.209, 2.71, 23.591], [6.768, 2.707, 23.645], [2.668, 0.955, 23.226], [6.449, 0.958, 21.827], [7.834, 2.736, 19.932], [7.915, 4.457, 23.219], [4.009, 4.355, 19.46], [1.52, 9.704, 23.651], [0.082, 2.707, 22.122], [9.172, 0.964, 21.634], [9.07, 4.3, 19.535], [4.215, 0.851, 19.111], [7.765, 9.2, 19.558], [7.828, 5.912, 19.752], [2.248, 7.621, 19.301], [2.668, 7.954, 23.228], [5.083, 9.724, 20.083], [8.976, 1.882, 16.333], [5.33, 6.208, 22.118], [6.445, 4.458, 21.828], [7.916, 7.956, 23.22], [10.475, 6.001, 19.688], [2.33, 2.0, 15.912], [3.921, 0.958, 21.64], [8.888, 3.017, 14.51], [6.769, 6.208, 23.644], [3.962, 9.71, 23.598], [8.804, 7.59, 19.537], [3.92, 7.961, 21.641], [4.23, 8.042, 19.492], [7.918, 0.958, 23.218], [1.197, 0.956, 21.836], [0.084, 9.705, 22.121], [10.438, 10.023, 19.898], [6.657, 2.903, 18.256], [10.056, 0.26, 14.756], [5.331, 2.707, 22.119], [2.743, 2.419, 19.218], [3.736, 9.457, 17.814], [0.084, 2.934, 20.044], [1.195, 4.458, 21.841], [1.522, 6.205, 23.659], [3.964, 6.208, 23.595], [9.526, 1.262, 18.229], [6.769, 9.708, 23.646], [0.488, 2.767, 16.114], [2.652, 4.895, 18.132], [9.166, 4.463, 21.636], [3.918, 4.461, 21.638], [9.21, 6.206, 23.599], [10.226, 8.02, 17.921], [1.197, 7.952, 21.839], [8.275, 0.601, 19.653], [5.33, 9.708, 22.122], [1.656, 9.238, 18.091], [6.462, 0.929, 18.652], [6.446, 7.958, 21.829], [7.656, 7.491, 12.674], [2.124, 7.707, 16.724], [5.916, 6.479, 15.651], [5.689, 10.336, 14.851], [8.843, 9.549, 15.062], [4.36, 8.296, 15.959], [4.202, 1.494, 17.038], [2.434, 10.379, 19.624], [8.12, 0.061, 16.226], [7.959, 6.07, 13.602], [5.556, 8.328, 11.445], [8.058, 6.851, 17.402], [0.342, 4.598, 14.475], [7.797, 9.098, 13.596], [6.353, 6.184, 17.35], [6.238, 5.898, 14.035], [5.45, 1.413, 15.728], [2.62, 3.89, 14.928], [4.366, 2.2, 14.59], [9.468, 7.974, 15.334]]}, "structure_after_r2SCAN": {"cell_angstrom": [10.5, 10.5, 29.0], "elements": "O O O O O Si Si O O O O O O O Si O O Si O O O Si Si Si Si O O Si O O O Si O Si O O O O O O O Si O O O Si O Si O O Si Si O O Si O Si O O Si Si O O O Si O Si O O Si O Si O O O O Hf Hf O Hf Hf O O O O O O O O Hf O O Hf Hf O Hf O Hf Hf O O O Hf O Hf Hf O Hf O Hf O O O O Hf O Hf Hf O Hf O Hf O Hf O O O O O O O O O O O O O O O Hf Hf Hf O O Al O O O Al La O O O O Al O La O Al Al Al O O O", "tags": "00010000110000011110000101110100111110010010011010111110110100111001111021121221221111122221212221111121122211212212122211121112221211222121211211111111111111111111", "positions_angstrom": [[8.595, 2.858, 5.341], [7.49, 2.323, 7.652], [4.572, 2.184, 7.936], [2.772, 2.349, 9.988], [8.938, 7.068, 8.593], [7.246, 3.088, 6.243], [4.482, 1.883, 6.347], [7.182, 4.684, 6.525], [2.044, 1.202, 13.994], [4.479, 8.151, 10.201], [0.291, 10.341, 8.006], [3.583, 8.041, 5.89], [9.866, 8.601, 6.3], [5.073, 6.066, 6.454], [10.054, 2.414, 5.944], [0.097, 7.435, 11.573], [10.19, 4.74, 11.698], [4.212, 1.735, 9.451], [4.24, 0.187, 9.844], [5.875, 2.416, 5.663], [7.478, 7.368, 6.491], [3.532, 6.531, 6.494], [8.811, 2.454, 8.574], [6.757, 10.245, 13.356], [6.568, 6.095, 7.028], [8.942, 3.759, 9.478], [2.052, 8.995, 10.386], [4.125, 3.571, 13.811], [2.935, 6.519, 8.014], [3.455, 4.875, 10.038], [10.207, 0.818, 5.606], [3.209, 9.513, 6.477], [8.13, 3.185, 11.894], [9.768, 7.136, 16.457], [10.24, 1.616, 12.44], [5.37, 4.526, 13.585], [8.946, 1.135, 9.476], [2.65, 5.409, 5.68], [6.499, 6.269, 8.649], [5.085, 2.741, 10.428], [4.184, 0.282, 6.102], [2.167, 3.931, 6.221], [1.119, 5.816, 9.85], [8.343, 9.506, 8.118], [10.048, 2.59, 7.554], [7.701, 6.75, 9.634], [7.63, 1.095, 13.239], [9.527, 10.202, 9.016], [7.955, 5.633, 10.757], [0.786, 3.398, 5.517], [3.653, 3.477, 10.826], [0.683, 0.63, 13.372], [9.941, 9.49, 10.37], [1.762, 5.751, 12.683], [0.798, 5.947, 11.454], [2.064, 4.099, 7.855], [3.473, 9.262, 9.644], [3.346, 3.45, 12.381], [1.741, 9.798, 5.882], [8.812, 4.293, 10.979], [8.673, 8.107, 7.324], [3.147, 9.31, 8.079], [0.923, 9.745, 12.569], [5.998, 7.258, 12.806], [0.684, 8.918, 11.216], [3.262, 2.797, 5.816], [2.335, 5.307, 8.926], [7.361, 7.942, 10.746], [5.858, 9.88, 12.105], [8.786, 2.196, 12.987], [5.655, 7.444, 17.704], [0.245, 10.005, 6.416], [4.272, 2.647, 23.361], [5.426, 2.674, 19.652], [7.088, 2.253, 16.079], [1.831, 2.646, 23.422], [1.277, 1.259, 19.048], [2.98, 4.396, 22.996], [9.48, 7.896, 21.407], [1.636, 6.208, 17.883], [0.392, 6.145, 21.897], [9.521, 9.651, 23.358], [5.061, 6.098, 19.839], [8.762, 3.63, 17.437], [10.698, 5.793, 16.368], [5.883, 4.594, 17.824], [1.74, 0.526, 17.059], [9.52, 2.65, 23.36], [7.079, 2.648, 23.415], [2.979, 0.896, 22.995], [6.76, 0.898, 21.596], [8.106, 2.702, 19.722], [8.226, 4.398, 22.989], [4.304, 4.308, 19.244], [1.83, 9.644, 23.42], [0.393, 2.648, 21.891], [9.483, 0.904, 21.404], [9.36, 4.242, 19.313], [4.501, 0.798, 18.929], [8.047, 9.144, 19.36], [8.12, 5.871, 19.468], [2.536, 7.559, 19.072], [2.979, 7.895, 22.997], [5.382, 9.665, 19.86], [9.227, 1.792, 16.164], [5.641, 6.148, 21.887], [6.756, 4.398, 21.598], [8.227, 7.897, 22.989], [10.768, 5.95, 19.486], [2.569, 1.963, 15.777], [4.232, 0.898, 21.41], [9.159, 2.968, 14.345], [7.08, 6.148, 23.413], [4.273, 9.65, 23.367], [9.11, 7.56, 19.314], [4.231, 7.902, 21.41], [4.522, 7.989, 19.273], [8.229, 0.898, 22.987], [1.508, 0.897, 21.606], [0.395, 9.646, 21.891], [10.733, 9.931, 19.676], [6.928, 2.849, 18.049], [10.227, 0.306, 14.63], [5.642, 2.648, 21.888], [3.01, 2.348, 18.992], [4.019, 9.381, 17.596], [0.369, 2.873, 19.82], [1.506, 4.398, 21.61], [1.832, 6.145, 23.428], [4.275, 6.148, 23.364], [9.8, 1.203, 18.039], [7.08, 9.649, 23.415], [0.747, 2.74, 15.995], [2.925, 4.826, 17.934], [9.477, 4.404, 21.405], [4.228, 4.402, 21.407], [9.521, 6.147, 23.369], [10.517, 7.976, 17.701], [1.508, 7.892, 21.608], [8.535, 0.547, 19.452], [5.641, 9.649, 21.892], [1.955, 9.167, 17.863], [6.747, 0.881, 18.438], [6.757, 7.899, 21.598], [7.838, 7.475, 12.579], [2.402, 7.617, 16.498], [6.141, 6.32, 15.516], [5.883, 10.27, 14.741], [9.075, 9.512, 14.92], [4.641, 8.162, 15.766], [4.458, 1.476, 16.874], [2.726, 10.312, 19.399], [8.348, -0.035, 16.122], [8.156, 6.041, 13.47], [5.664, 8.316, 11.406], [8.337, 6.845, 17.143], [0.596, 4.522, 14.358], [7.993, 9.075, 13.472], [6.665, 6.117, 17.205], [6.452, 5.809, 13.891], [5.676, 1.368, 15.568], [2.916, 3.902, 14.89], [4.58, 2.13, 14.408], [9.793, 7.964, 15.111]]}, "run_times": ["melt and quench of 2 cells with the learned potential PET-MAD, 64 runs (164 atoms): 3,128 to 5,920 s each on 4 vCPUs (AMD EPYC).", "r²SCAN relaxation, 128 runs (164 atoms): 128 to 1,549 s each on 16 vCPUs (AMD EPYC, Intel Xeon).", "HSE06 single point, 4 runs (164 atoms): 584 to 747 s each on 16 vCPUs (Intel Xeon)."]}